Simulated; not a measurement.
{"formula": "MgCoFe2Ti3(PO4)6", "space_group": "P1", "property": "band gap", "method": {"name": "HSE06, without phonons or spin–orbit coupling", "program": "dft", "known_error": "In our tests on 44 magnetic insulators of 3d metals, HSE06 missed the measured gap, mostly an edge of absorption, by 0.7 eV on average, and was usually too wide."}, "notes": ["HSE06 can hold up moments and open a false gap in a compound that is really a metal, as many with one d electron or a mixed valence are.", "Coordinates of k are in the reciprocal axes of the conventional cell.", "The remaining notes are on the crystal's structure and ground state.", "r²SCAN+U can choose the wrong magnetic order, or give one to a crystal that really has none."], "caution": "The crystal's structure or ground state is in some doubt; see the notes after the results.", "values": {"band_gap_eV": 1.55, "gap_type": "direct", "valence_top_at": "zone-boundary point k = (0.5, 0.5, 0.5)", "conduction_bottom_at": "zone-boundary point k = (0.5, 0.5, 0.5)", "least_direct_gap_eV": 1.55, "sizes_of_the_largest_moments_within_atomic_spheres_μB": {"Fe": 3.47, "Co": 2.6, "Ti": 0.68}}, "structure": {"cell": {"a": 8.421, "b": 8.556, "c": 8.515, "alpha": 61.48, "beta": 62.25, "gamma": 61.48}, "sites": [["Mg", "1a", 0.0011, 0.0008, 0.005], ["Co", "1a", 0.339, 0.3653, 0.3705], ["Fe", "1a", 0.4793, 0.5192, 0.5171], ["Fe", "1a", 0.7304, 0.3901, 0.1398], ["Ti", "1a", 0.1419, 0.1584, 0.1547], ["Ti", "1a", 0.6319, 0.6627, 0.6386], ["Ti", "1a", 0.8472, 0.876, 0.8536], ["P", "1a", 0.036, 0.4759, 0.7487], ["P", "1a", 0.2358, 0.975, 0.5598], ["P", "1a", 0.4492, 0.7753, 0.0367], ["P", "1a", 0.552, 0.2678, 0.9588], ["P", "1a", 0.7402, 0.0589, 0.4558], ["P", "1a", 0.9329, 0.5637, 0.2492], ["O", "1a", 0.0329, 0.2887, 0.9202], ["O", "1a", 0.0779, 0.9474, 0.755], ["O", "1a", 0.1019, 0.5053, 0.3044], ["O", "1a", 0.1596, 0.0302, 0.4016], ["O", "1a", 0.2337, 0.4603, 0.6046], ["O", "1a", 0.2491, 0.9218, 0.0688], ["O", "1a", 0.3013, 0.1212, 0.5371], ["O", "1a", 0.3826, 0.2101, 0.0201], ["O", "1a", 0.3889, 0.7794, 0.5677], ["O", "1a", 0.4718, 0.6052, 0.2194], ["O", "1a", 0.4894, 0.7076, 0.8835], ["O", "1a", 0.5415, 0.3278, 0.108], ["O", "1a", 0.5568, 0.4245, 0.7668], ["O", "1a", 0.5942, 0.2601, 0.4394], ["O", "1a", 0.6016, 0.8591, 0.9809], ["O", "1a", 0.6726, 0.91, 0.4875], ["O", "1a", 0.7451, 0.1047, 0.9345], ["O", "1a", 0.7388, 0.5849, 0.4059], ["O", "1a", 0.8171, 0.0048, 0.6125], ["O", "1a", 0.8858, 0.5163, 0.6723], ["O", "1a", 0.8922, 0.0863, 0.255], ["O", "1a", 0.9199, 0.7597, 0.091], ["O", "1a", 0.9464, 0.417, 0.1816], ["O", "1a", 0.9769, 0.6368, 0.8215]], "relaxed_in": "r²SCAN+U (U = 2.3 eV on Co, 2.5 eV on Fe and 1.4 eV on Ti)", "starting_structure": "a calculated one from the Materials Project"}, "ground_state": {"method": "r²SCAN+U", "program": "dft", "energy_above_hull_meV_per_atom": 50, "band_gap_eV": 0.75, "magnetic_order": "ferrimagnetic", "kind_of_order_is_decided_in_this_method": false}, "notes_on_the_results": {"notes": ["Both edges belong to the minority spin.", "The valence bands are as high at the zone-boundary point k = (0.5, 0.5, 0), to within 0.01 eV.", "The remaining notes are on the crystal's structure and ground state.", "The lowest calculated mixture of competing phases rests on the fitted energy of Co, with which that metal's compounds are usually off by 0.1 eV for each of its atoms, and seldom by over 0.3. Alloys and other metal-rich compounds of Co are left out in r²SCAN+U, and one of them might lower the mixture.", "The magnetic order is undecided, since the lowest states are too close to rank with confidence."]}, "run_times": {"this_property": ["HSE06 single point with band energies (37 atoms, 3×3×3 k-mesh, bands at 7 k-points, spin-polarised): 2.0 min on 32 vCPUs (AMD EPYC)."]}}